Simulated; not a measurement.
{"formula": "HgCdTe2", "space_group": "P-4m2", "property": "surface energy and band edges", "of": {"face": "(1 0 0)", "termination": "half a plane of HgTe, with CdTe at 2.31 Å beneath it as cut"}, "method": {"name": "r²SCAN+rVV10 on a slab, with HSE06 for the band edges that are marked so", "program": "dft", "known_error": "In our tests on ten faces, ionisation energies were on average 0.4 eV off in HSE06 and 0.8 in r²SCAN, and up to 1.1 and 1.7 too low (MgO), and seven faces' affinities 0.3 and 0.4 eV off on average, and up to 0.9 and 1.2; the surface energy is untested."}, "notes": ["The cut leaves half of one plane on each side, and a face that ends in a whole plane can have very different values.", "The cut breaks 3.3 Cd–Te (2.82 Å) and 3.3 Hg–Te (2.83 Å) bonds per nm², for the two new faces together.", "The slab is bare and stoichiometric. A learned potential (PET-OMat) chose its cut and starting positions, from which r²SCAN+rVV10 relaxed it, with its middle held. A reconstruction may have been missed.", "The remaining notes are on the crystal's structure and ground state.", "The ground state's two gaps alone don't show whether spin–orbit coupling has inverted the bands.", "With spin–orbit coupling a gap in r²SCAN+rVV10 is usually too narrow, unless the bands are inverted, so it needn't be nearer the real one than the gap without."], "caution": "Some of these results are doubtful; see the notes after them.", "values": {"surface_energy_J_per_m2": 0.38, "ionisation_energy_eV": 5.31, "electron_affinity_eV": 5.01, "ionisation_energy_hse06_eV": 5.54, "electron_affinity_hse06_eV": 4.82, "gap_at_face_eV": 0.3, "tensile_surface_stress_averaged_over_directions_N_per_m": 0.2, "outer_atoms_move_out_from_slab_middle_A": {"Hg": -0.64, "Te": 0.18}}, "structure": {"cell": {"a": 4.615, "c": 6.511}, "sites": [["Hg", "1a", 0, 0, 0], ["Cd", "1c", 0.5, 0.5, 0.5], ["Te", "2g", 0, 0.5, 0.2511]], "relaxed_in": "r²SCAN+rVV10", "starting_structure": "an ordered model of a disordered alloy, made by putting other elements into a structure from the Materials Project or the Crystallography Open Database and relaxing it with the learned potential PET-OMat", "slab": {"atoms": 40, "thickness_A": 23.1, "surface_cell": {"a": 4.61, "b": 13.02, "gamma": 90.0}}}, "ground_state": {"method": "r²SCAN+rVV10", "program": "dft", "energy_above_hull_meV_per_atom": 5, "magnetic_order": "none"}, "notes_on_the_results": {"notes": ["The values leave out spin–orbit coupling, which takes the crystal's gap from 0.30 to 0.06 eV, and can move both band edges. If it inverts the bands, the real face may have states that cross the gap.", "Another cut of this face gives 0.31 J/m², as the mean of its two sides.", "The remaining notes are on the crystal's structure and ground state.", "In r²SCAN+rVV10, a gap as narrow as this crystal's is often half the real one, or less."]}, "run_times": {"this_property": ["The learned potential PET-OMat, first guess at the structure, which DFT may not use (4 atoms): 7 s on 4 vCPUs (AMD EPYC).", "The learned potential PET-OMat, screening and relaxations of candidate slabs, 3 runs (at most 128 atoms): from 26 s (1 face) to 2.2 min (12 faces) on 16 vCPUs, summing to 3.1 min.", "r²SCAN+rVV10 relaxation in a fixed cell (16 atoms, 16 k-points, cell with vacuum, 7 steps): 70 s on 4 vCPUs (Intel Xeon 6975P-C).", "r²SCAN+rVV10 relaxation in a fixed cell, 7 runs (cell with vacuum): from 17 s (12 atoms, 20 k-points, 4 steps) to 93 s (40 atoms, 10 k-points, 6 steps) on 16 vCPUs (AMD EPYC), summing to 5.8 min.", "r²SCAN+rVV10 single point, 9 runs: from 12 s (16 atoms, 9 k-points, cell with vacuum) to 58 s (24 atoms, 8 k-points, cell with vacuum) on 4 vCPUs, summing to 3.3 min.", "r²SCAN+rVV10 single point, 8 runs (cell with vacuum): from 16 s (28 atoms, 6 k-points) to 73 s (40 atoms, 21 k-points) on 16 vCPUs, summing to 4.8 min.", "r²SCAN+rVV10 single point with band energies, 4 runs (cell with vacuum): from 24 s (24 atoms, 25 k-points, bands at 10 k-points) to 2.3 min (40 atoms, 21 k-points, bands at 18 k-points) on 16 vCPUs (AMD EPYC), summing to 5.4 min.", "r²SCAN+rVV10 single point with band energies, 2 runs (4 atoms, bands at 1 k-point): 7 s (108 k-points) and 8 s (245 k-points) on 4 vCPUs (AMD EPYC).", "HSE06 single point (4 atoms, 108 k-points): 9 s on 16 vCPUs (Intel Xeon Platinum 8488C).", "HSE06 single point, 4 runs (cell with vacuum): from 3.3 min (12 atoms, 12 k-points) to 78 min (28 atoms, 6 k-points) on 16 vCPUs, summing to 1.7 h.", "Together these used 33 vCPU-hours.", "These runs were for 4 cuts of its faces together."]}}